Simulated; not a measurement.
{"formula": "K2LiNp2S6", "space_group": "C2/m", "property": "Bader charges", "method": {"name": "r²SCAN+rVV10, with Bader's analysis of the density", "program": "our DFT code", "known_error": "In our tests on over 100 crystals, our DFT code's and VASP's mean charges of an element differed by 0.01 e in the median, and by about 0.3 e at most, in perchlorates, where our DFT code's match a calculation with all the electrons."}, "notes": ["A Bader charge is not an oxidation state: in a salt it's usually smaller, and in an alloy it also counts how the atoms share the space.", "Our own script averages the atoms' charges, and gives any maximum of the density on a bond between two like atoms of a non-metal or metalloid to those atoms.", "The values leave out spin–orbit coupling.", "The remaining notes are on the crystal's structure and ground state.", "A partly filled 5f shell has several states in r²SCAN, and a calculation can end in one that is up to 0.1 eV per atom above the lowest, with another gap and another ranking of the magnetic orders.", "The ground state's moments on neptunium are the spins alone, without the orbital moments that spin–orbit coupling brings. The real moments on neptunium, and their order, may be quite different, or they may vanish.", "r²SCAN puts the filled 5f levels of neptunium too high and the empty ones too low, so the real gap may be much wider than r²SCAN's.", "r²SCAN+rVV10 can choose the wrong magnetic order, or give one to a crystal that really has none."], "values": {"mean_charges_e": {"K": 0.82, "Li": 0.91, "Np": 2.04, "S": -1.11}, "mean_basin_volumes_Å3": {"K": 21.7, "Li": 4.1, "Np": 18.6, "S": 34.0}}, "structure": {"cell": {"a": 6.897, "b": 11.823, "c": 7.586, "beta": 106.3}, "sites": [["K", "4g", 0, 0.158, 0], ["Li", "2c", 0, 0, 0.5], ["Np", "4h", 0, 0.333, 0.5], ["S", "4i", 0.2856, 0, 0.31], ["S", "8j", 0.2338, 0.1758, 0.6968]], "relaxed_in": "r²SCAN+rVV10", "starting_structure": "a calculated one from the Alexandria database"}, "ground_state": {"method": "r²SCAN+rVV10", "program": "our DFT code", "energy_above_hull_meV_per_atom": 77, "magnetic_order": "antiferromagnetic"}, "repeats": [{"of": "Bader's analysis", "report": ["The program critic2 divided VASP's r²SCAN+rVV10 density of our DFT code's structure among the atoms by Bader's method.", "Bader charges, in e, as each element's mean: K +0.82, Li +0.91, Np +2.04 and S −1.11."]}], "notes_on_the_results": {"notes": ["The basins leave out 3% of the cell, where the density is under 0.001 electrons per bohr³."]}, "run_times": {"this_property": ["Our DFT code, r²SCAN+rVV10 single point with Bader charges (22 atoms, 80 k-points, spin-polarised): 5.6 min on 16 vCPUs (AMD EPYC)."]}}